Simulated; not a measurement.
{"material": "amorphous Zr₀.₈Ta₀.₂O₂.₁ on monolayer WS₂", "family": "amorphous insulators on monolayer channels", "design": {"channel": "WS2", "host": "Zr", "guest": "Ta", "share": 0.2, "nitrogen": 0}, "what": "one periodic stack of amorphous Zr₀.₈Ta₀.₂O₂.₁ and monolayer WS₂, with two interfaces", "formula": "Ta8W12Zr32H8O88S24", "method": "A stack is periodic, with one perfect trigonal prismatic sheet of 12 formula units between the two faces of a film of the insulator. The film was melted and quenched alone by the learned potential PET-MAD, with every mass set to 25 u, and four hydrogens on each face, which extra anions balance (two H₂O in an oxide). Restraints kept it within 21 Å, the anions apart, and each hydrogen on an anion near its face. That potential, with D3's dispersion, laid the sheet on the film and set the stack's height. Then r²SCAN+rVV10 relaxed its atoms for up to about eight steps at Γ, and r²SCAN at one other k-point lined up the sheet and the film's middle by the potentials at their atoms. The insulator's edges are medians over 6 cells of the glass alone, which PET-MAD quenched and r²SCAN relaxed. They are from PBE0 with 1/ε∞ of exact exchange, in one snapshot of PET-MAD's zero-point and 300 K vibrations. The sheet is cut from the 2H crystal, as r²SCAN+rVV10 relaxes that. Its edges are the free sheet's in HSE06, each moved as spin–orbit coupling moves r²SCAN's. The code is our DFT code, but for the crystal, the spin–orbit shifts and the glass's ε∞, which are VASP's.", "check_against_measurements": {"summary": "This method failed its check, against 20 barriers for holes by photoemission on MoS₂ and WS₂ of one or more layers. A change of insulator was 1.31 eV off (root mean square), where 0.5 was allowed and predicting no change gives 1.28. The values were 1.0 eV off, and the worst, one each of TiO₂ and ZnO, 2.5 eV. Three changes of channel on silica were 0.95 eV off, against 0.57. Six conduction edges by internal photoemission were from 0.4 eV too low to 1.4 eV too high. These figures are from before hydrogen was tethered to the anions in the melt. The channel's gap, which the barrier for electrons subtracts, is unchecked, as are the density, the permittivity and the bonds.", "properties": {}}, "caveats": ["The barriers rest on the dipoles of the film's faces, which the potential and the assumed amount of hydrogen set, and the standard errors leave that out. The potential feels no long-range field, and nothing keeps a film unpolarised. So a stack's barriers are for the film's middle, between faces whose own can differ by 2 eV. An insulator that is grown on a sheet may meet it quite differently, and its screening of the sheet's gap isn't included.", "A stack has a gap if r²SCAN gives it over 0.3 eV at its one k-point. The others are averaged in, and the mean is unsound if they are the majority.", "By our own rule, a cell is partly crystallised if its cations' strongest Bragg peak is over half a perfect crystal's. Glassy ones have 0.15 to 0.4 of it, and some lie between.", "The hybrid's gaps of these glasses can miss those of real films by about 2 eV either way. Silica's is 9.9 eV against a measured 8.9 (Afanas'ev and Stesmans, 2000).", "The quick quench leaves defects in some films, such as molecules of water, or silicon with under four anions."], "against_photoemission": "This very pair wasn't compared. In the check's ZrO₂ on monolayer WS₂, the barrier for holes is 0.57 eV below one group's measured value. This design may miss by another amount.", "this_stack": {"electron_barrier_ev": 1.228, "hole_barrier_ev": 2.232, "r2scan_gap_at_one_k_point_ev": 2.447}, "mean_of_all_stacks": {"electron_barrier_ev": 1.223, "hole_barrier_ev": 2.236, "percent_with_a_gap": 100.0}, "partly_crystallised": false, "strongest_bragg_peak_of_the_cations": 0.313, "closest_pair_across_without_hydrogen": {"atoms": "S–O", "angstrom": 3.04}, "hydrogens_on_no_anion": 0, "oxygens_with_two_or_more_hydrogens": 0, "quench_ps": 13.8, "structure_from_learned_potential": {"lattice_angstrom": [[10.97, 0.0, 0.0], [-5.485, 9.5, 0.0], [0.0, 0.0, 26.92]], "sites_fractional": [["W", 0.1772, 0.6885, 0.0523], ["S", 0.845, 0.355, 0.9946], ["S", 0.8451, 0.3568, 0.1106], ["W", 0.3432, 0.0207, 0.0526], ["S", 0.0112, 0.6885, 0.9937], ["S", 0.0107, 0.6889, 0.1101], ["W", 0.1772, 0.188, 0.0522], ["S", 0.8444, 0.8567, 0.9937], ["S", 0.8437, 0.8544, 0.1097], ["W", 0.3444, 0.5225, 0.0523], ["S", 0.0107, 0.1888, 0.9946], ["S", 0.0115, 0.1888, 0.1106], ["W", 0.5106, 0.8545, 0.0528], ["S", 0.1776, 0.5214, 0.9943], ["S", 0.1785, 0.5228, 0.1104], ["W", 0.5109, 0.3551, 0.0519], ["S", 0.1784, 0.0224, 0.9939], ["S", 0.1763, 0.0214, 0.1101], ["W", 0.6775, 0.6882, 0.0512], ["S", 0.3435, 0.3556, 0.9946], ["S", 0.3445, 0.3552, 0.1097], ["W", 0.8447, 0.0221, 0.0526], ["S", 0.5101, 0.689, 0.9938], ["S", 0.5122, 0.6879, 0.1097], ["W", 0.6781, 0.1895, 0.0531], ["S", 0.3452, 0.8552, 0.9948], ["S", 0.3439, 0.8544, 0.1107], ["W", 0.8445, 0.5224, 0.052], ["S", 0.511, 0.1865, 0.9949], ["S", 0.5102, 0.189, 0.1104], ["W", 0.0109, 0.8548, 0.0517], ["S", 0.677, 0.5203, 0.9934], ["S", 0.6771, 0.5221, 0.1096], ["W", 0.0116, 0.3557, 0.0527], ["S", 0.6776, 0.0237, 0.9958], ["S", 0.6777, 0.0218, 0.1108], ["Ta", 0.1747, 0.7526, 0.333], ["O", 0.507, 0.4803, 0.8151], ["O", 0.6876, 0.2432, 0.8912], ["Zr", 0.983, 0.6709, 0.5498], ["Ta", 0.6977, 0.6134, 0.7961], ["O", 0.4225, 0.2181, 0.6465], ["O", 0.1582, 0.1501, 0.8234], ["O", 0.3552, 0.896, 0.3493], ["O", 0.609, 0.6076, 0.3981], ["O", 0.8535, 0.4384, 0.5481], ["O", 0.4772, 0.6453, 0.3138], ["O", 0.9052, 0.0562, 0.7995], ["Zr", 0.8781, 0.3446, 0.7154], ["O", 0.1048, 0.5962, 0.3805], ["O", 0.5368, 0.8274, 0.6142], ["O", 0.0928, 0.5826, 0.5878], ["O", 0.0987, 0.0466, 0.6257], ["O", 0.805, 0.9883, 0.6268], ["Zr", 0.4976, 0.0876, 0.7533], ["O", 0.0728, 0.789, 0.6739], ["O", 0.0379, 0.8674, 0.5328], ["Ta", 0.193, 0.4462, 0.3938], ["O", 0.0892, 0.3898, 0.7486], ["O", 0.0215, 0.3763, 0.6578], ["O", 0.6412, 0.2089, 0.6996], ["O", 0.2002, 0.658, 0.2806], ["Zr", 0.6887, 0.6685, 0.4681], ["O", 0.6667, 0.1163, 0.3982], ["O", 0.867, 0.6817, 0.6041], ["O", 0.6156, 0.0381, 0.8033], ["Zr", 0.2793, 0.6734, 0.4817], ["Ta", 0.665, 0.0131, 0.4584], ["Zr", 0.3813, 0.5851, 0.7961], ["O", 0.7661, 0.2169, 0.6129], ["O", 0.9983, 0.0378, 0.352], ["Zr", 0.3709, 0.2652, 0.8238], ["O", 0.6797, 0.9, 0.3546], ["O", 0.8601, 0.3107, 0.7937], ["O", 0.8807, 0.7889, 0.4332], ["O", 0.2123, 0.4398, 0.327], ["O", 0.2587, 0.6531, 0.6755], ["O", 0.321, 0.9558, 0.7169], ["O", 0.3884, 0.2087, 0.7479], ["O", 0.2731, 0.0904, 0.412], ["O", 0.268, 0.6956, 0.7952], ["Zr", 0.9884, 0.2359, 0.4796], ["O", 0.7255, 0.5952, 0.7301], ["Zr", 0.2255, 0.4332, 0.6857], ["O", 0.9032, 0.0248, 0.5319], ["O", 0.8236, 0.5935, 0.4904], ["Zr", 0.5508, 0.042, 0.8715], ["O", 0.2511, 0.4083, 0.8314], ["Zr", 0.3294, 0.6863, 0.6022], ["O", 0.5911, 0.4421, 0.6018], ["O", 0.7609, 0.5025, 0.8276], ["O", 0.619, 0.814, 0.453], ["Ta", 0.9472, 0.3745, 0.5925], ["O", 0.0915, 0.8249, 0.3868], ["O", 0.1134, 0.1371, 0.4712], ["O", 0.3598, 0.6533, 0.4113], ["O", 0.0694, 0.8077, 0.29], ["O", 0.3694, 0.6141, 0.5339], ["Zr", 0.719, 0.8893, 0.5635], ["Zr", 0.108, 0.0611, 0.5502], ["O", 0.3409, 0.5034, 0.62], ["O", 0.8517, 0.0451, 0.4354], ["O", 0.3007, 0.3048, 0.5374], ["O", 0.2971, 0.0757, 0.5211], ["Zr", 0.0486, 0.2692, 0.8089], ["O", 0.3454, 0.8648, 0.8803], ["Zr", 0.8705, 0.6355, 0.6742], ["O", 0.5474, 0.4511, 0.49], ["Zr", 0.3496, 0.2561, 0.4676], ["O", 0.1157, 0.8975, 0.8702], ["Zr", 0.0273, 0.9462, 0.8032], ["O", 0.0713, 0.9905, 0.7316], ["Zr", 0.8532, 0.0975, 0.3597], ["O", 0.8005, 0.4311, 0.6537], ["O", 0.5458, 0.2333, 0.3476], ["O", 0.8397, 0.7846, 0.8224], ["O", 0.4987, 0.0515, 0.6136], ["O", 0.8126, 0.4163, 0.4262], ["O", 0.2405, 0.4011, 0.2197], ["O", 0.096, 0.6805, 0.4795], ["O", 0.6463, 0.6902, 0.5414], ["O", 0.5844, 0.2399, 0.5512], ["O", 0.8332, 0.2387, 0.3189], ["O", 0.6387, 0.9327, 0.8925], ["Ta", 0.1782, 0.7578, 0.8455], ["O", 0.5923, 0.7363, 0.7966], ["Zr", 0.3135, 0.566, 0.2632], ["O", 0.1052, 0.8035, 0.7875], ["Zr", 0.4404, 0.0228, 0.5371], ["Zr", 0.8488, 0.3964, 0.8566], ["Zr", 0.4424, 0.0717, 0.3943], ["O", 0.9724, 0.5595, 0.7252], ["O", 0.3083, 0.8112, 0.5472], ["O", 0.7884, 0.2064, 0.4861], ["Zr", 0.2583, 0.1005, 0.689], ["O", 0.4463, 0.1219, 0.825], ["Zr", 0.9544, 0.0442, 0.6815], ["O", 0.1661, 0.2306, 0.6931], ["Zr", 0.1727, 0.736, 0.7215], ["Ta", 0.5411, 0.7201, 0.375], ["O", 0.8389, 0.1329, 0.7086], ["Zr", 0.7478, 0.3276, 0.3575], ["Zr", 0.7006, 0.3688, 0.4924], ["O", 0.3023, 0.3714, 0.4182], ["O", 0.4528, 0.9422, 0.4574], ["O", 0.4319, 0.71, 0.2137], ["O", 0.8434, 0.5493, 0.3468], ["Zr", 0.9567, 0.6389, 0.4232], ["O", 0.1423, 0.463, 0.4688], ["Zr", 0.6425, 0.0218, 0.6538], ["O", 0.9902, 0.3155, 0.877], ["O", 0.5578, 0.9339, 0.7193], ["O", 0.0068, 0.2843, 0.4012], ["O", 0.6179, 0.9779, 0.5294], ["Ta", 0.6063, 0.2823, 0.6226], ["O", 0.5192, 0.216, 0.4559], ["O", 0.8016, 0.873, 0.7157], ["O", 0.0296, 0.2985, 0.5542], ["Zr", 0.7098, 0.9329, 0.7664], ["O", 0.0416, 0.5902, 0.873], ["O", 0.3873, 0.5263, 0.7308], ["O", 0.3988, 0.2656, 0.8964], ["Zr", 0.4593, 0.4835, 0.5627], ["Zr", 0.0497, 0.9807, 0.4131], ["H", 0.8563, 0.6092, 0.3188], ["H", 0.5008, 0.8074, 0.2105], ["H", 0.2678, 0.3853, 0.1875], ["H", 0.0431, 0.8738, 0.3023], ["H", 0.0671, 0.3676, 0.8997], ["H", 0.4807, 0.2764, 0.9134], ["H", 0.6936, 0.8928, 0.9039], ["H", 0.1585, 0.9558, 0.8991]]}, "structure_after_r2scan": {"lattice_angstrom": [[10.97, 0.0, 0.0], [-5.485, 9.5, 0.0], [0.0, 0.0, 26.92]], "sites_fractional": [["W", 0.25, 0.777, 0.0515], ["S", 0.9146, 0.4424, 0.9933], ["S", 0.9168, 0.4441, 0.1102], ["W", 0.4159, 0.1105, 0.0525], ["S", 0.083, 0.7768, 0.9934], ["S", 0.0833, 0.7763, 0.11], ["W", 0.25, 0.2772, 0.0521], ["S", 0.916, 0.9432, 0.9934], ["S", 0.9161, 0.9437, 0.1102], ["W", 0.4158, 0.61, 0.0525], ["S", 0.0837, 0.2769, 0.9936], ["S", 0.0824, 0.2769, 0.1098], ["W", 0.5839, 0.9442, 0.052], ["S", 0.2504, 0.6104, 0.9933], ["S", 0.2485, 0.6104, 0.1102], ["W", 0.5823, 0.4443, 0.0526], ["S", 0.249, 0.1095, 0.994], ["S", 0.2488, 0.11, 0.1106], ["W", 0.7497, 0.7768, 0.052], ["S", 0.4164, 0.4443, 0.994], ["S", 0.4156, 0.4435, 0.111], ["W", 0.916, 0.1101, 0.0518], ["S", 0.5823, 0.7758, 0.9942], ["S", 0.5836, 0.7775, 0.1102], ["W", 0.7494, 0.2768, 0.0524], ["S", 0.4187, 0.9463, 0.9936], ["S", 0.4163, 0.943, 0.1102], ["W", 0.9162, 0.6101, 0.0517], ["S", 0.5823, 0.2779, 0.9949], ["S", 0.5827, 0.2771, 0.1108], ["W", 0.0826, 0.9431, 0.0521], ["S", 0.7487, 0.6096, 0.9937], ["S", 0.7505, 0.611, 0.1104], ["W", 0.0829, 0.444, 0.0516], ["S", 0.75, 0.1112, 0.9938], ["S", 0.75, 0.1102, 0.1105], ["Ta", 0.1595, 0.7265, 0.3319], ["O", 0.4862, 0.4619, 0.8125], ["O", 0.6622, 0.2267, 0.8905], ["Zr", 0.9663, 0.6457, 0.5484], ["Ta", 0.6774, 0.5947, 0.7945], ["O", 0.4009, 0.1925, 0.6461], ["O", 0.137, 0.1285, 0.8248], ["O", 0.3384, 0.8714, 0.3494], ["O", 0.5951, 0.5828, 0.399], ["O", 0.8359, 0.4132, 0.5474], ["O", 0.4612, 0.6156, 0.3153], ["O", 0.8845, 0.0356, 0.8], ["Zr", 0.8586, 0.3231, 0.7164], ["O", 0.0898, 0.5717, 0.3793], ["O", 0.516, 0.8043, 0.6139], ["O", 0.0738, 0.5565, 0.5871], ["O", 0.0761, 0.0225, 0.626], ["O", 0.783, 0.9637, 0.6276], ["Zr", 0.4755, 0.0675, 0.7539], ["O", 0.0519, 0.7682, 0.6742], ["O", 0.0212, 0.8429, 0.5324], ["Ta", 0.1778, 0.4206, 0.3933], ["O", 0.0654, 0.3634, 0.7487], ["O", 0.9998, 0.3498, 0.6577], ["O", 0.6191, 0.1877, 0.6989], ["O", 0.1959, 0.6395, 0.2795], ["Zr", 0.673, 0.6426, 0.4689], ["O", 0.647, 0.0893, 0.3982], ["O", 0.85, 0.6556, 0.6024], ["O", 0.5916, 0.0175, 0.8043], ["Zr", 0.2649, 0.655, 0.4807], ["Ta", 0.6474, 0.9875, 0.4581], ["Zr", 0.3619, 0.5671, 0.7971], ["O", 0.7444, 0.1921, 0.6121], ["O", 0.9833, 0.0159, 0.3528], ["Zr", 0.3501, 0.2476, 0.8239], ["O", 0.6649, 0.8743, 0.3545], ["O", 0.8381, 0.2906, 0.7938], ["O", 0.8651, 0.7645, 0.4336], ["O", 0.1963, 0.4141, 0.3263], ["O", 0.2354, 0.6311, 0.6746], ["O", 0.3, 0.9359, 0.7171], ["O", 0.3683, 0.1904, 0.7482], ["O", 0.2549, 0.0637, 0.4138], ["O", 0.2462, 0.6752, 0.7951], ["Zr", 0.9721, 0.2157, 0.4789], ["O", 0.7062, 0.5751, 0.7286], ["Zr", 0.2048, 0.4132, 0.6859], ["O", 0.8795, 0.9947, 0.5321], ["O", 0.8072, 0.567, 0.4894], ["Zr", 0.5258, 0.0236, 0.8728], ["O", 0.232, 0.3868, 0.8315], ["Zr", 0.308, 0.6645, 0.6019], ["O", 0.5711, 0.4213, 0.6042], ["O", 0.7373, 0.4799, 0.8253], ["O", 0.6022, 0.7889, 0.4529], ["Ta", 0.927, 0.3484, 0.5926], ["O", 0.0718, 0.799, 0.3843], ["O", 0.0943, 0.1139, 0.472], ["O", 0.3434, 0.6265, 0.4105], ["O", 0.0481, 0.7723, 0.288], ["O", 0.3513, 0.5931, 0.5334], ["Zr", 0.6958, 0.864, 0.5643], ["Zr", 0.0856, 0.035, 0.5505], ["O", 0.3205, 0.4819, 0.6199], ["O", 0.8343, 0.0213, 0.4355], ["O", 0.2839, 0.2833, 0.5379], ["O", 0.277, 0.0532, 0.5221], ["Zr", 0.0282, 0.2479, 0.8104], ["O", 0.3225, 0.843, 0.8816], ["Zr", 0.8511, 0.6128, 0.6732], ["O", 0.5304, 0.4249, 0.49], ["Zr", 0.3322, 0.2315, 0.469], ["O", 0.0941, 0.8786, 0.8702], ["Zr", 0.0059, 0.925, 0.8035], ["O", 0.0507, 0.9719, 0.7318], ["Zr", 0.8362, 0.0726, 0.3596], ["O", 0.7826, 0.4076, 0.6529], ["O", 0.525, 0.2077, 0.3493], ["O", 0.8199, 0.7623, 0.8229], ["O", 0.4769, 0.0266, 0.6129], ["O", 0.7931, 0.3907, 0.4247], ["O", 0.2203, 0.3824, 0.2157], ["O", 0.0789, 0.656, 0.4776], ["O", 0.6277, 0.6652, 0.5417], ["O", 0.5663, 0.2198, 0.5521], ["O", 0.8137, 0.212, 0.3187], ["O", 0.626, 0.9286, 0.8958], ["Ta", 0.1568, 0.7384, 0.8459], ["O", 0.5732, 0.7192, 0.797], ["Zr", 0.3016, 0.5396, 0.2625], ["O", 0.0853, 0.7842, 0.7872], ["Zr", 0.4227, 0.0028, 0.5368], ["Zr", 0.8264, 0.378, 0.8564], ["Zr", 0.4231, 0.0442, 0.3949], ["O", 0.9533, 0.538, 0.7244], ["O", 0.289, 0.7897, 0.5465], ["O", 0.7704, 0.1834, 0.4851], ["Zr", 0.2371, 0.0804, 0.6892], ["O", 0.4176, 0.0963, 0.8251], ["Zr", 0.9336, 0.0237, 0.6821], ["O", 0.1466, 0.2108, 0.6919], ["Zr", 0.1529, 0.7167, 0.7219], ["Ta", 0.5265, 0.6946, 0.3757], ["O", 0.8142, 0.1092, 0.7092], ["Zr", 0.7281, 0.3029, 0.3561], ["Zr", 0.6844, 0.3416, 0.4922], ["O", 0.2849, 0.3438, 0.4178], ["O", 0.4319, 0.9097, 0.4564], ["O", 0.4396, 0.678, 0.2153], ["O", 0.8282, 0.5245, 0.3453], ["Zr", 0.939, 0.6137, 0.4214], ["O", 0.1257, 0.4392, 0.4678], ["Zr", 0.6208, 0.9993, 0.654], ["O", 0.9645, 0.2928, 0.8773], ["O", 0.5351, 0.9136, 0.7194], ["O", 0.9896, 0.261, 0.4003], ["O", 0.5994, 0.9563, 0.5287], ["Ta", 0.5864, 0.2605, 0.6234], ["O", 0.4988, 0.1816, 0.4593], ["O", 0.7809, 0.8532, 0.7172], ["O", 0.0088, 0.2716, 0.5542], ["Zr", 0.6887, 0.9166, 0.7665], ["O", 0.018, 0.5712, 0.8724], ["O", 0.3644, 0.5101, 0.7313], ["O", 0.4, 0.2642, 0.895], ["Zr", 0.4403, 0.4622, 0.5636], ["Zr", 0.0328, 0.9558, 0.4135], ["H", 0.8501, 0.5833, 0.3161], ["H", 0.5194, 0.7708, 0.2175], ["H", 0.179, 0.2823, 0.216], ["H", 0.0186, 0.8359, 0.3005], ["H", 0.032, 0.3301, 0.9041], ["H", 0.4854, 0.273, 0.9086], ["H", 0.6808, 0.8828, 0.8944], ["H", 0.1465, 0.9454, 0.8959]]}, "definitions": "The barrier for holes is the channel's valence edge less the insulator's, and that for electrons is the insulator's conduction edge less the channel's. By our own rule, the glass's valence edge passes over one filled level for every 20 anions, which in oxides usually puts it 0.2 to 0.7 eV under the highest, and with nitrogen can put it further. Its conduction edge passes over up to as many empty levels that are spread over fewer than ten atoms.", "run_times": ["r²SCAN and HSE06 on the channel in our DFT code, 2 runs (3 to 12 atoms): 22 to 28 s each on 16 vCPUs (AMD EPYC, Intel Xeon).", "melt, quench and vibrations of the glass with PET-MAD, 6 runs (93 atoms): 1,764 to 1,951 s each on 4 vCPUs (AMD EPYC).", "r²SCAN relaxation of the glass in our DFT code, 6 runs (93 atoms): 109 to 373 s each on 16 vCPUs (AMD EPYC, Intel Xeon).", "levels of the glass in our DFT code, once with HSE06 and twice with dielectric-dependent PBE0, 6 runs (93 atoms): 173 to 375 s each on 16 vCPUs (AMD EPYC).", "melt and quench of the film with PET-MAD, 16 runs (136 atoms): 1,076 to 2,406 s each on 4 vCPUs (AMD EPYC, Intel Xeon).", "relaxation of the sheet on the film with PET-MAD and D3, 16 runs (172 atoms): 397 to 988 s each on 4 vCPUs (AMD EPYC).", "r²SCAN+rVV10 relaxation of the stack in our DFT code, 16 runs (172 atoms): 67 to 182 s each on 16 vCPUs (AMD EPYC, Intel Xeon)."]}